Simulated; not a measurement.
{"formula": "ScHf5Rh6", "space_group": "Cmmm", "property": "optical response and colour of a metal", "method": {"name": "r²SCAN", "program": "dft", "known_error": "In our tests on 21 metals, its reflectance near 633 nm missed the measured one by 4 percentage points in the median, but by 19 to 28 in copper, TiN and AuAl₂, and in an earlier test by 38 in VN."}, "notes": ["The spectrum is that of independent particles, without local fields or spin–orbit coupling. The free electrons' damping isn't calculated, but taken as 0.1 eV. The transitions between bands are smeared by 0.1 eV, and their lifetimes, which would smooth peaks and dips, are left out.", "A reflectance is a flat surface's at normal incidence, and the colour is that of its mirror reflection in daylight. They and ε are means over polarisations. The film is free-standing and has that mean ε, and the sunlight is AM1.5G. The sphere is far smaller than the wavelength, and a value for a range is a mean over photon energy. The dip is the lowest clear local minimum from 390 to 750 nm, and its place is only rough.", "The lowest plasmon is taken as the first energy at which ε₁ rises through zero with an ε₂ under 2, or under 5 if that zero is sharp. The strongest peak of energy loss can lie far higher. Over 8 eV ε₁ often grazes zero, so the plasmon can be many eV wide, and another zero could have counted. Its energy hasn't been tested against measurement."], "values": {"unscreened_plasma_energy_of_free_electrons_eV": 6.1, "least_unscreened_plasma_energy_over_polarisations_eV": 5.76, "polarisation_of_plasmon_and_onset": "along c", "lowest_plasmon_eV": 12.31, "interband_onset_eV": null, "reflectance_percent": {"450 nm": 31, "550 nm": 32, "633 nm": 52, "650 nm": 55}, "permittivity_at_633_nm": {"ε1": -3.9, "ε2": 8.0}, "dip_in_reflectance": {"wavelength_nm": 520, "reflectance_percent": 29}, "interband_ε2": {"0.5 eV": 38, "0.75 eV": 19, "1 eV": 9.3, "1.25 eV": 8.6, "1.5 eV": 8.0, "2 eV": 7.1, "3 eV": 8.0, "5 eV": 13}, "plasmonic_quality_−ε1/ε2_at_633_nm": 0.48, "colour_CIELAB": {"L*": 66, "a*": 15, "b*": 7, "C*": 16}, "sunlight_absorbed_by_an_opaque_piece_percent": 40, "daylight_through_a_10_nm_film_percent": 52, "width_of_hyperbolic_range_eV": 0.0, "absorption_of_a_small_sphere_in_water_um2_per_um3": {"400 to 700 nm": 20, "700 to 1350 nm": 7.6}, "mean_interband_ε2_from_800_to_2500_nm": 14}, "structure": {"cell": {"a": 4.551, "b": 13.654, "c": 6.621}, "sites": [["Sc", "2a", 0, 0, 0], ["Hf", "2d", 0, 0, 0.5], ["Hf", "4i", 0, 0.3347, 0], ["Hf", "4j", 0, 0.3336, 0.5], ["Rh", "4l", 0, 0.5, 0.254], ["Rh", "8n", 0, 0.1686, 0.2503]], "relaxed_in": "r²SCAN", "starting_structure": "a calculated one from the Alexandria database"}, "ground_state": {"method": "r²SCAN", "program": "dft", "energy_above_hull_meV_per_atom": 53, "magnetic_order": "none"}, "notes_on_the_results": {"notes": ["The free electrons' plasma energy is 6.10 eV (5.8 along a, 5.8 along b and 6.7 along c). The plasmon is given for light polarised along c, where the crystal conducts best. That polarisation's ε₁ first rises through zero at 2.25 eV, but with an ε₂ of 4.9 that is too damped to count as a plasmon. With such a loss a zero counts only if its width is under a fifth of its energy, and this one's width is 0.54 eV. The lowest zero that is sharp, or has little loss, is the plasmon at 12.31 eV.", "Up to 8 eV, the mean ε₂ of the transitions between bands has local peaks of 11 at 1.7 eV and 21 at 4.4 eV. For light polarised along c, the ε₂ of the transitions between bands is already over 1 at 0.3 eV, the lowest energy that is looked at, so no onset is given. A clear window, in which it stays under 1 just above the plasmon, is looked for only where the plasmon lies under 5 eV.", "At 633 nm, by axis, ε is −3.1 + 8.6i along a, −3.0 + 8.7i along b and −5.5 + 6.6i along c. Depending on the polarisation, it reflects 49% along a, 49% along b and 59% along c, a contrast of 10 points.", "Between 0.5 and 5 eV, a small sphere of it in water absorbs with its most prominent peak at 2.10 eV, where its cross-section for each volume is 31 μm² per μm³ and ε is −2.8 + 5.4i for the polarisation that absorbs most. By 5 eV that cross-section has risen further, to 42. The sphere's plasmon needs ε₁ near −3.5 and a small ε₂.", "From 4.47 eV to 4.61 eV, ε₁ is negative for one polarisation and positive for another, and that is the widest of several such stretches. But to count as hyperbolic it has to be larger in size than ε₂ in both, and no such range is 0.05 eV wide. Within that stretch it comes nearest at 4.50 eV, where ε is −1.1 + 20i along a, −0.93 + 20i along b and 0.90 + 19i along c."]}, "run_times": {"this_property": ["r²SCAN single point with independent-particle optics (12 atoms, 320 k-points, 80-point k-mesh for the optics, 246 bands, k·p interpolation between the k-points): 3.6 min on 4 vCPUs (AMD EPYC)."]}}